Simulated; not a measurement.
{"formula": "Mg5Ga2", "space_group": "C2/c", "property": "electric field gradients and quadrupole couplings", "method": {"name": "r²SCAN", "program": "dft", "known_error": "In our tests on 74 crystals, 83 quadrupole couplings of various elements lay typically 10% from the measured ones, and within 25% four times in five, though small ones can be far off."}, "notes": ["The gradients are for atoms at rest. Vzz is the tensor's principal value of largest size. A coupling is the size of eQVzz/h, for the isotope's tabulated quadrupole moment Q (Stone, IAEA, INDC(NDS)-0833, 2021). A site's number counts its element's sites in the structure's order."], "caution": "Some of these results are doubtful; see the notes after them.", "structure": {"cell": {"a": 14.621, "b": 5.359, "c": 7.628, "beta": 100.75}, "sites": [["Mg", "4e", 0, 0.1427, 0.25], ["Mg", "8f", 0.0919, 0.338, 0.9294], ["Mg", "8f", 0.2149, 0.1171, 0.3193], ["Ga", "8f", 0.1077, 0.1972, 0.584]], "relaxed_in": "r²SCAN", "starting_structure": "a calculated one from the Alexandria database"}, "values": {"sites": {"Mg1": {"Vzz_1e21_V_per_m2": -1.09, "asymmetry": 0.5, "isotope": "25Mg", "quadrupole_coupling_size_MHz": 5.23, "highest_NQR_line_MHz": 1.5}, "Mg2": {"Vzz_1e21_V_per_m2": -0.94, "asymmetry": 0.42, "isotope": "25Mg", "quadrupole_coupling_size_MHz": 4.54, "highest_NQR_line_MHz": 1.32}, "Mg3": {"Vzz_1e21_V_per_m2": 1.42, "asymmetry": 0.9, "isotope": "25Mg", "quadrupole_coupling_size_MHz": 6.86, "highest_NQR_line_MHz": 1.84}, "Ga": {"Vzz_1e21_V_per_m2": -3.47, "asymmetry": 0.92, "Vzz_axis": "at 43° to its shortest bond (to Mg)", "isotope": "69Ga", "quadrupole_coupling_size_MHz": 14.3, "highest_NQR_line_MHz": 8.11}}}, "ground_state": {"method": "r²SCAN", "program": "dft", "energy_above_hull_meV_per_atom": 31, "magnetic_order": "none"}, "notes_on_the_results": {"notes": ["By Löwdin's projections, Ga's p orbital along the axis of Vzz holds 1.36 electrons, and the two across it 1.29 each on average. These counts move charge from anions to cations, so they compare only between sites with like neighbours, and to about 0.03 electron. In our tests an imbalance of under 0.2 electron followed the gradient poorly.", "At Mg1, Mg2 and Mg3, a coarser mesh of k-points may change the gradient by up to a quarter, or by 0.04 × 10²¹ V/m² where it is small.", "Where the asymmetry is near 1, Vzz's sign and axis say little.", "The remaining notes are on the crystal's structure and ground state.", "The crystal lies 31 meV per atom above another structure of this formula, a measured one (COD 1522852) in space group Ibam."]}, "run_times": {"this_property": ["r²SCAN single point with electric field gradients, 2 runs (14 atoms): 16 s (360 k-points) and 19 s (672 k-points) on 16 vCPUs (AMD EPYC).", "r²SCAN single point (14 atoms, 360 k-points): 22 s on 16 vCPUs (AMD EPYC).", "Together these used 15 vCPU-minutes."]}}